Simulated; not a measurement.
{"formula": "C22H10N8PtS8", "space_group": "P-1", "property": "effective masses", "method": {"name": "r²SCAN+rVV10 without spin–orbit coupling or phonons, as the bare bands' conductivity masses, averaged over each edge's carriers at 300 K", "program": "The DFT code and BoltzTraP2 26.3.1"}, "notes": ["A carrier's mass is the harmonic mean over directions.", "The distance to the next band is the least at one k-point, among the states within 0.1 eV of the edge.", "Values are capped at 50 mₑ. A heavier mass is only rough, and the interpolation's noise can make it far too light.", "Coordinates of k are in the reciprocal axes of the conventional cell."], "caution": "The crystal's structure or ground state is in some doubt; see the notes after the results.", "structure": {"cell": {"a": 6.576, "b": 9.976, "c": 10.236, "alpha": 87.26, "beta": 78.2, "gamma": 79.47}, "sites": [["Pt", "1a", 0, 0, 0], ["C", "2i", 0.0422, 0.703, 0.1196], ["C", "2i", 0.1079, 0.5848, 0.192], ["C", "2i", 0.147, 0.2789, 0.9236], ["C", "2i", 0.1594, 0.136, 0.5669], ["C", "2i", 0.16, 0.2669, 0.5149], ["C", "2i", 0.2621, 0.3871, 0.9072], ["C", "2i", 0.3234, 0.9367, 0.689], ["C", "2i", 0.3189, 0.3374, 0.5282], ["C", "2i", 0.3209, 0.074, 0.6315], ["C", "2i", 0.4812, 0.1444, 0.6438], ["C", "2i", 0.4791, 0.276, 0.5931], ["N", "2i", 0.1548, 0.4905, 0.2573], ["N", "2i", 0.1812, 0.8618, 0.6748], ["N", "2i", 0.3508, 0.4785, 0.8946], ["N", "2i", 0.4735, 0.8855, 0.7595], ["H", "2i", 0.0342, 0.082, 0.5583], ["H", "2i", 0.0368, 0.3155, 0.4637], ["H", "2i", 0.3164, 0.4396, 0.487], ["H", "2i", 0.3973, 0.6696, 0.3951], ["H", "2i", 0.3946, 0.9044, 0.3059], ["S", "2i", 0.1979, 0.8273, 0.0966], ["S", "2i", 0.2054, 0.7143, 0.7454], ["S", "2i", 0.2559, 0.1286, 0.9913], ["S", "2i", 0.4594, 0.741, 0.8265]], "relaxed_in": "r²SCAN+rVV10", "starting_structure": "a measured one from the Crystallography Open Database"}, "values": {"electron_mass_mₑ": 11, "electron_masses_by_direction_mₑ": {"along [1−10]": 3.8, "at 17° from [10−1]": "over 50", "at 14° from [111]": "over 50"}, "electron_density_of_states_mass_mₑ": 11, "effective_density_of_conduction_states_at_300_K_per_cm3": 8.7e+20, "conduction_bottom_at": "Γ", "distance_to_the_next_conduction_band_eV": 0.17, "hole_mass_mₑ": 4.4, "hole_masses_by_direction_mₑ": {"at 4° from [1−10]": 1.6, "at 21° from a": 19, "normal to the ab plane": "over 50"}, "hole_density_of_states_mass_mₑ": 6.5, "effective_density_of_valence_states_at_300_K_per_cm3": 4.2e+20, "valence_top_at": "zone-boundary point k = (0, 0, 0.5)", "distance_to_the_next_valence_band_eV": 0.89}, "ground_state": {"method": "r²SCAN+rVV10", "program": "dft", "energy_above_hull_meV_per_atom": 327, "magnetic_order": "none"}, "notes_on_the_results": {"notes": ["Electrons, whose edge lies at Γ: 3.79 mₑ along [1−10], 98 at 17° from [10−1] and 230 at 14° from [111], with a harmonic mean of 10.8. Their density-of-states mass, with all bands and valleys, is 10.6 mₑ. At the edge's own wavevector, the next band lies 0.21 eV higher. Among the states within 0.1 eV of the edge, that vertical distance falls to about 0.17 eV.", "The valence band comes within 0.02 eV of its top at Γ too.", "Holes, whose edge lies at the zone-boundary point k = (0, 0, 0.5): 1.58 mₑ at 4° from [1−10], 19.1 at 21° from a and 470 normal to the ab plane, with a harmonic mean of 4.35. Their band comes within 0.02 eV of that edge at Γ, where the gap counts as direct. Their density-of-states mass, with all bands and valleys, is 6.55 mₑ. At the edge's own wavevector, the next band lies 1.10 eV lower. Among the states within 0.1 eV of the edge, that vertical distance falls to about 0.89 eV.", "The remaining notes are on the crystal's structure and ground state.", "In our tests on crystals of molecules, so narrow a gap in r²SCAN+rVV10 was typically 25 to 40% narrower than HSE06's."], "on_the_method": {"known_error": "We have no test on crystals of molecules or on bands as narrow as its electrons' and holes', whose masses depend strongly on the functional, and whose real carriers often hop as small polarons."}}, "run_times": {"this_property": ["r²SCAN+rVV10 single point with band energies, 5 runs (49 atoms, 40 k-points): from 16 s (bands at 46 k-points) to 91 s (bands at 320 k-points) on 16 vCPUs, summing to 5.0 min.", "BoltzTraP2, band interpolation and Boltzmann transport (49 atoms, 3 bands, 425 irreducible k-points): 4 s on 4 vCPUs (AMD EPYC).", "Together these used 81 vCPU-minutes."]}}